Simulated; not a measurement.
{"formula": "LaAlSn2", "space_group": "P4/mmm", "property": "optical response and colour of a metal", "method": {"name": "r²SCAN", "program": "dft", "known_error": "In our tests on 21 metals, its reflectance near 633 nm missed the measured one by 4 percentage points in the median, but by 19 to 28 in copper, TiN and AuAl₂, and in an earlier test by 38 in VN."}, "notes": ["The spectrum is that of independent particles, without local fields or spin–orbit coupling. The free electrons' damping isn't calculated, but taken as 0.1 eV. The transitions between bands are smeared by 0.1 eV, and their lifetimes, which would smooth peaks and dips, are left out.", "A reflectance is a flat surface's at normal incidence, and the colour is that of its mirror reflection in daylight. They and ε are means over polarisations. The film is free-standing and has that mean ε, and the sunlight is AM1.5G. The sphere is far smaller than the wavelength, and a value for a range is a mean over photon energy.", "r²SCAN misplaces the f levels of La, so the transitions from or to them are unreliable.", "The lowest plasmon is taken as the first energy at which ε₁ rises through zero with an ε₂ under 2, or under 5 if that zero is sharp. The strongest peak of energy loss can lie far higher. Over 8 eV ε₁ often grazes zero, so the plasmon can be many eV wide, and another zero could have counted. Its energy hasn't been tested against measurement."], "structure": {"cell": {"a": 4.687, "c": 4.7}, "sites": [["La", "1a", 0, 0, 0], ["Al", "1c", 0.5, 0.5, 0], ["Sn", "2e", 0, 0.5, 0.5]], "relaxed_in": "r²SCAN", "starting_structure": "a calculated one from the Alexandria database"}, "values": {"unscreened_plasma_energy_of_free_electrons_eV": 6.07, "least_unscreened_plasma_energy_over_polarisations_eV": 5.72, "polarisation_of_plasmon_and_onset": "none, as they are those of the mean ε", "lowest_plasmon_eV": 13.48, "interband_onset_eV": null, "reflectance_percent": {"450 nm": 66, "550 nm": 68, "633 nm": 72, "650 nm": 74}, "permittivity_at_633_nm": {"ε1": -15, "ε2": 17}, "interband_ε2": {"0.5 eV": 116, "0.75 eV": 81, "1 eV": 49, "1.25 eV": 38, "1.5 eV": 31, "2 eV": 17, "3 eV": 11, "5 eV": 6.9}, "plasmonic_quality_−ε1/ε2_at_633_nm": 0.89, "colour_CIELAB": {"L*": 86, "a*": 1, "b*": 2, "C*": 3}, "sunlight_absorbed_by_an_opaque_piece_percent": 25, "daylight_through_a_10_nm_film_percent": 22, "width_of_hyperbolic_range_eV": 0.0, "absorption_of_a_small_sphere_in_water_um2_per_um3": {"400 to 700 nm": 14, "700 to 1350 nm": 2.6}, "mean_interband_ε2_from_800_to_2500_nm": 59}, "ground_state": {"method": "r²SCAN", "program": "dft", "energy_above_hull_meV_per_atom": 77, "magnetic_order": "none"}, "notes_on_the_results": {"notes": ["The free electrons' plasma energy is 6.07 eV (6.2 across c and 5.7 along c). With the transitions between bands, the lowest plasmon lies at 13.48 eV, where the mean ε₁ rises through zero and ε₂, with the free electrons' part, is 0.21.", "The mean ε₂ of the transitions between bands is already over 1 at 0.3 eV, the lowest energy that is looked at, so no onset is given. A clear window, in which it stays under 1 just above the plasmon, is looked for only where the plasmon lies under 5 eV.", "At 633 nm, depending on the polarisation, it reflects 74% across c and 69% along c, a contrast of 5 points.", "The absorption of a small sphere of it in water has no strong, clear peak between 0.5 and 5 eV, but rises to 76 μm² per μm³ by 5 eV. The sphere's plasmon needs ε₁ near −3.5 and a small ε₂."]}, "run_times": {"this_property": ["r²SCAN single point with independent-particle optics (4 atoms, 588 k-points, 294-point k-mesh for the optics, 64 bands, k·p interpolation between the k-points): 32 s on 4 vCPUs (AMD EPYC)."]}}